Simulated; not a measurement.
{"formula": "C12H8Hg2I4N6", "space_group": "P-1", "property": "Bader charges", "method": {"name": "r²SCAN+rVV10, with Bader's analysis of the density", "program": "our DFT code", "known_error": "In our tests on over 100 crystals, our DFT code's and VASP's mean charges of an element differed by 0.01 e in the median, and by about 0.3 e at most, in perchlorates, where our DFT code's match a calculation with all the electrons."}, "notes": ["Sites are numbered by element in the order of the structure's list, and are given only where an element's atoms differ by 0.05 e or more.", "A Bader charge is not an oxidation state: in a salt it's usually smaller, and in an alloy it also counts how the atoms share the space.", "Our own script averages the atoms' charges, and gives any maximum of the density on a bond between two like atoms of a non-metal or metalloid to those atoms.", "The values leave out spin–orbit coupling.", "The remaining notes are on the crystal's structure and ground state.", "Without spin–orbit coupling, a narrow gap in r²SCAN+rVV10 of a compound of Sb, Te, Hg or Tl can be too wide as well as too narrow.", "With spin–orbit coupling a gap in r²SCAN+rVV10 is usually too narrow, so it needn't be nearer the real one than the gap without."], "structure": {"cell": {"a": 7.11, "b": 7.937, "c": 9.643, "alpha": 84.15, "beta": 77.32, "gamma": 67.41}, "sites": [["Hg", "2i", 0.2485, 0.0742, 0.1573], ["C", "2i", 0.0753, 0.6727, 0.2884], ["C", "2i", 0.1194, 0.5097, 0.2236], ["C", "2i", 0.1475, 0.6668, 0.412], ["C", "2i", 0.2608, 0.4987, 0.467], ["C", "2i", 0.2941, 0.3422, 0.3963], ["C", "2i", 0.4039, 0.1599, 0.4523], ["N", "2i", 0.2248, 0.348, 0.2766], ["N", "2i", 0.3614, 0.0205, 0.4183], ["N", "2i", 0.4595, 0.857, 0.466], ["H", "2i", -0.0133, 0.8006, 0.2411], ["H", "2i", 0.0677, 0.5091, 0.1259], ["H", "2i", 0.1167, 0.7907, 0.466], ["H", "2i", 0.3183, 0.4877, 0.564], ["I", "2i", 0.1678, 0.8016, 0.8265], ["I", "2i", 0.4248, 0.253, 0.8876]], "relaxed_in": "r²SCAN+rVV10", "starting_structure": "a measured one from the Crystallography Open Database"}, "values": {"mean_charges_e": {"Hg": 0.58, "C": 0.36, "N": -0.84, "H": 0.1, "I": -0.31}, "charges_of_unlike_sites_e": {"C1": -0.02, "C2": 0.56, "C3": -0.01, "C4": 0.0, "C5": 0.57, "C6": 1.08, "N1": -1.3, "N2": -0.63, "N3": -0.58, "I1": -0.36, "I2": -0.27}, "mean_basin_volumes_Å3": {"Hg": 24.8, "C": 9.6, "N": 13.5, "H": 6.5, "I": 48.1}}, "ground_state": {"method": "r²SCAN+rVV10", "program": "our DFT code", "energy_above_hull_meV_per_atom": 293, "magnetic_order": "none"}, "notes_on_the_results": {"notes": ["The remaining notes are on the crystal's structure and ground state.", "Its volume ends 5% smaller than in the measured structure from which it began. The calculation leaves out thermal and zero-point expansion."]}, "run_times": {"this_property": ["Our DFT code, r²SCAN+rVV10 single point with Bader charges (32 atoms, 90 k-points): 39 s on 16 vCPUs (AMD EPYC)."]}}